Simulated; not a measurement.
{"formula": "FeScF6", "space_group": "R-3", "property": "refractive index and optical absorption", "method": {"name": "r²SCAN+U by independent particles, moved to HSE06's gap, without excitons, local fields, phonons or spin–orbit coupling", "program": "dft", "known_error": "We have no test on magnets, and in our tests on 54 other crystals with direct gaps over 1.2 eV, it missed the refractive index measured below the gap by 3% on average."}, "notes": ["In a magnet one shift for all transitions is crude, and those within an ion's own shell, which colour many such crystals, are missing.", "The onsets share the error of HSE06's gap. In our tests on 44 magnetic insulators of 3d metals, HSE06 missed the measured gap, mostly an edge of absorption, by 0.7 eV on average, and was usually too wide.", "The remaining notes are on the crystal's structure and ground state.", "In our tests on five chlorides and bromides, the gap in r²SCAN with a U was up to 1.5 eV too narrow. We have tested no fluoride, whose gap may be several eV too narrow.", "r²SCAN+U can choose the wrong magnetic order, or give one to a crystal that really has none."], "values": {"refractive_index_at_long_wavelengths": 1.5, "electronic_permittivity": 2.25, "refractive_index_at_589_nm": 1.52, "refractive_index_at_589_nm_by_polarisation": {"across c": 1.51, "along c": 1.52}, "birefringence_at_long_wavelengths": 0.004, "birefringence_at_589_nm": 0.004, "abbe_number": 48, "onset_of_direct_absorption_at_1_per_μm_eV": 5.65, "onset_above_band_gap_eV": 0.05, "onset_of_direct_absorption_at_10_per_μm_eV": 6.3, "direct_absorption_at_589_nm_per_μm": 0, "efficiency_of_an_ideal_solar_cell_0.5_μm_thick_by_direct_absorption_percent": 0.0}, "structure": {"cell": {"a": 5.321, "c": 13.724}, "sites": [["Fe", "3a", 0, 0, 0], ["Sc", "3b", 0, 0, 0.5], ["F", "18f", 0.0076, 0.4121, 0.7483]], "relaxed_in": "r²SCAN+U (U = 2.5 eV on Fe)", "starting_structure": "a calculated one, made by putting other elements into a structure from the Materials Project or the Crystallography Open Database and relaxing it with the learned potential PET-OMat"}, "ground_state": {"method": "r²SCAN+U", "program": "dft", "energy_above_hull_meV_per_atom": 8, "magnetic_order": "antiferromagnetic"}, "notes_on_the_results": {"notes": ["Every transition is moved up by 1.37 eV, which makes the least direct gap 5.61 eV, as in HSE06. That is also its band gap.", "The transition across r²SCAN+U's least direct gap is forbidden or nearly so: its Kane energy 2|p|²/m is under 0.01 eV. No transition at that point up to 3.0 eV higher has a mean Kane energy of 1 eV.", "The polarisations' onsets lie close together: their spread, from where one reaches 1 per μm to where all do, is 0.01 eV.", "Up to 13 eV, the mean ε₂, smoothed, has 5 peaks, of which the lowest in energy and the most prominent are 2.5 at 6.6 eV, 1.3 at 7.5 eV, 4.4 at 9.4 eV and 1.7 at 11.5 eV."]}, "run_times": {"this_property": ["HSE06 single point (16 atoms, 32 k-points, spin-polarised): 19 s on 16 vCPUs (AMD EPYC).", "r²SCAN+U single point with independent-particle optics, 2 runs (16 atoms, 196 k-points, spin-polarised): 15 s (1 k-point for the optics, 49 empty bands) and 8.1 min (69 empty bands) on 16 vCPUs (AMD EPYC).", "Together these used 2.3 vCPU-hours."]}}